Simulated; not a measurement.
{"formula": "PbY6O12", "space_group": "P-1", "property": "relaxed structure and formation energy", "method": {"name": "r²SCAN", "program": "our DFT code", "known_error": "On oxides and halides in our tests, it missed measured formation enthalpies by 0.07 eV per atom and volumes by 1% on average. Its competing phases and elements may have used any of our builds. Put on one zero, their energies agreed within 0.13 meV per atom in nine of ten, but about one magnetic run in fifty ended in another state."}, "notes": ["A learned potential took the relaxation's first steps, and DFT finished it. No distortion of lower symmetry was looked for, except any that an order of spins or orbitals brings, so the crystal may be unstable against one.", "The values with spin–orbit coupling rest on a further run, with no atom moved and the spins started along c. All the others leave it out. In our tests on six compounds, our DFT code and VASP differed by 0.01 eV per atom on average in the coupling's effect on the formation energy.", "The hull is built from a list of measured and predicted phases of these elements, in the same method. Most of those were relaxed by a learned potential and then loosely by DFT, which in a few left the potential's cell as it was.", "In our tests the cohesive energies of 22 transition metals missed by 0.4 eV per atom on average, and a compound carries its elements' errors in proportion.", "Without spin–orbit coupling, which lowers free atoms of Tl, Pb, Bi and Po, the cohesive energy is too high.", "A label such as Y1 counts that element's sites, in the structure's order.", "The formation energy is relative to fcc Pb, hcp Y (ferromagnetic in r²SCAN, unlike the real metal; the moments lower that metal by about 40 meV per Y atom) and O₂ molecules.", "Our list of phases has no other structure of this formula, so none was compared.", "Where the moments lie on non-metals, the gap in r²SCAN can be far narrower than a hybrid functional's.", "r²SCAN can choose the wrong magnetic order, or give one to a crystal that really has none."], "caution": "Some of these results are doubtful; see the notes after them.", "structure": {"cell": {"a": 6.366, "b": 6.594, "c": 6.64, "alpha": 98.67, "beta": 102.47, "gamma": 96.7}, "sites": [["Pb", "1a", 0, 0, 0], ["Y", "2i", 0.1519, 0.6127, 0.2938], ["Y", "2i", 0.3048, 0.1299, 0.6016], ["Y", "2i", 0.3831, 0.6866, 0.8531], ["O", "2i", 0.0465, 0.682, 0.93], ["O", "2i", 0.0535, 0.9392, 0.312], ["O", "2i", 0.1593, 0.4352, 0.5721], ["O", "2i", 0.3375, 0.0551, 0.9449], ["O", "2i", 0.4214, 0.819, 0.5688], ["O", "2i", 0.4506, 0.5951, 0.1809]], "relaxed_in": "r²SCAN", "before_relaxation": {"source": "a calculated one from the Alexandria database", "space_group": "R-3", "cell": {"a": 10.055, "c": 9.401}, "sites": [["Pb", "3a", 0, 0, 0], ["Y", "18f", 0.0485, 0.2586, 0.6508], ["O", "18f", 0.0375, 0.2203, 0.3988], ["O", "18f", 0.0433, 0.211, 0.8911]]}}, "values": {"formation_energy_eV_per_atom": -3.16, "energy_above_hull_meV_per_atom": 60, "cohesive_energy_eV_per_atom": 6.4, "band_gap_eV": 0.68, "gap_is_direct": false, "least_direct_gap_eV": 0.73, "density_g_per_cm3": 5.83, "volume_Å3_per_atom": 13.99, "magnetic_order": "ferrimagnetic", "kind_of_order_is_decided_in_this_method": false, "net_moment_μB_per_formula_unit": 1.0, "formation_energy_with_spin_orbit_eV_per_atom": -3.148, "band_gap_with_spin_orbit_eV": 0.67, "dimensions_of_bonding": 3, "is_polar": false, "nearest_neighbours_Å": {"Pb–O": 2.13, "Y–O": 2.2}, "neighbours": {"Pb": "6 O (2 at 2.13, 2 at 2.15 and 2 at 2.25 Å) [PbO₆ octahedron, angles 76 to 104°]", "Y1, Y2 and Y3": "7 O at 2.20 to 2.49 Å", "O1, O2 and O4": "1 Pb at 2.13 to 2.25 Å and 3 Y at 2.30 to 2.49 Å", "O3": "4 Y (2 at 2.33, 1 at 2.35 and 1 at 2.37 Å)", "O5 and O6": "4 Y at 2.20 to 2.34 Å"}, "shortest_distances_of_other_pairs_Å": {"Pb–Y": 3.54, "Y–Y": 3.54}, "lowest_mixture_of_other_formulas": [{"formula": "Y2O3", "space_group": "Ia-3", "share_of_atoms": 0.658, "formation_energy_eV_per_atom": -3.871, "structure_is_from": "the Materials Project"}, {"formula": "Pb2Y2O7", "space_group": "Fd-3m", "share_of_atoms": 0.289, "formation_energy_eV_per_atom": -2.32, "structure_is_from": "the Materials Project"}, {"formula": "O2", "space_group": "C2/m", "share_of_atoms": 0.053, "formation_energy_eV_per_atom": -0.028, "structure_is_from": "the Materials Project"}], "energy_above_that_mixture_meV_per_atom": 60}, "notes_on_the_results": {"notes": ["As its structure relaxed, its spins took another pattern, or gathered on other atoms, than in any order that was first compared. In most such crystals with a gap, another of our runs found a state with parallel spins that lay nearly as low, or lower. So its lead over parallel spins may not measure their coupling, and the kind of order isn't decided.", "The crystal's relaxation began in space group R-3 with 19 atoms in the primitive cell, and didn't keep that symmetry.", "Through its 6 O, Pb shares edges with 6 Y, and corners with 6 Y. Through its 7 O, each Y shares edges with 1 Pb and 8 Y, and corners with 1 Pb and 2 Y.", "Against the structure on which the magnetic orders were first compared, the lowest one's relaxation strains the crystal by up to 4.9% and shifts atoms by up to 0.16 Å.", "Both edges of the gap belong to the minority spin. Its gap is called direct or indirect in the zone of the magnetic cell, which is twice as large as the crystal's primitive cell and folds its bands.", "Spin–orbit coupling changes the gap by at most a third, and on average narrows the direct gaps by under a third of the least one, so the bands are taken not to be inverted by it. Its band edges weren't searched for again with spin–orbit coupling, so its gap with that may be too wide."]}, "run_times": {"relaxation_and_ground_state": ["The learned potential PET-MAD, first guess at the structure, which DFT may not use (19 atoms): 18 s on 4 vCPUs (AMD EPYC).", "Our DFT code, r²SCAN single point, 2 runs (19 atoms): 7 s (5×5×5 k-mesh, light settings) and 8 s (54 k-points, spin-polarised) on 4 vCPUs (AMD EPYC).", "Our DFT code, r²SCAN single point, 15 runs (spin-polarised): from 4 s (19 atoms, 5×5×5 k-mesh, light settings) to 2.6 min (76 atoms, 128 k-points) on 16 vCPUs, summing to 8.5 min.", "Our DFT code, r²SCAN relaxation, 4 runs (spin-polarised): from 16 s (19 atoms, 160 k-points, 9 steps) to 5.4 min (76 atoms, 45 k-points, 14 steps) on 16 vCPUs, summing to 8.8 min.", "Our DFT code, r²SCAN single point with band energies, 3 runs (38 atoms, spin-polarised): from 42 s (3×3×3 k-mesh, bands at 17 k-points) to 8.1 min (256 k-points, bands at 154 k-points) on 16 vCPUs (Intel Xeon), summing to 12 min.", "Our DFT code, r²SCAN+SOC single point with band energies (38 atoms, 3×3×3 k-mesh, bands at 17 k-points): 98 s on 16 vCPUs (Intel Xeon).", "Together these used 8.2 vCPU-hours."]}}